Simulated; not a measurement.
{"formula": "K3YU2Se6", "space_group": "C2/m", "property": "magnetic ordering temperature, exchange couplings and magnons", "method": {"name": "r²SCAN+rVV10 fit to collinear orders' energies, with a classical Monte Carlo", "program": "The DFT code and UppASD 6.0.2", "known_error": "Our tests had too few crystals with such spins to give its error."}, "notes": ["These values belong to the calculated collinear order, which may well not be the real one, and another order would have others.", "The couplings are from the energies of collinear orders, with the relaxed crystal held. 16 runs were made, in cells of up to 24 atoms. The k-meshes have 30 to 63 points.", "The Curie–Weiss temperature is much rougher than an ordering temperature, and can have the wrong sign where couplings compete.", "With the same couplings, quantum spins S would have mean-field and Curie–Weiss temperatures (S + 1)/S times as large as these classical ones.", "The remaining notes are on the crystal's structure and ground state.", "A partly filled 5f shell has several states in r²SCAN, and a calculation can end in one that is up to 0.1 eV per atom above the lowest, with another gap and another ranking of the magnetic orders.", "The ground state's moments on uranium are the spins alone, without the orbital moments that spin–orbit coupling brings. The real moments on uranium, and their order, may be quite different, or they may vanish.", "r²SCAN puts the filled 5f levels of uranium too high and the empty ones too low, so the real gap may be much wider than r²SCAN's.", "The ground state's band edges weren't searched for again with spin–orbit coupling, so its gap with that may be too wide. The ground state's two gaps alone don't show whether spin–orbit coupling has inverted the bands.", "With spin–orbit coupling a gap in r²SCAN+rVV10 is usually too narrow, unless the bands are inverted, so it needn't be nearer the real one than the gap without.", "r²SCAN+rVV10 can choose the wrong magnetic order, or give one to a crystal that really has none."], "caution": "Some of these results are doubtful; see the notes after them.", "structure": {"cell": {"a": 7.394, "b": 12.806, "c": 7.962, "beta": 108.04}, "sites": [["K", "2a", 0, 0, 0], ["K", "4g", 0, 0.3321, 0], ["Y", "2d", 0, 0.5, 0.5], ["U", "4h", 0, 0.1665, 0.5], ["Se", "4i", 0.2449, 0, 0.7122], ["Se", "8j", 0.2336, 0.337, 0.712]], "relaxed_in": "r²SCAN+rVV10", "starting_structure": "a calculated one from the Alexandria database"}, "values": {"neel_temperature_K": null}, "ground_state": {"method": "r²SCAN+rVV10", "program": "dft", "energy_above_hull_meV_per_atom": 4, "magnetic_order": "antiferromagnetic"}, "notes_on_the_results": {"notes": ["Those differ slightly, which adds to the error of any difference between the runs, and can by itself fail a check.", "The fit is too poor for any of the figures below to be given as a value. Such a misfit comes from couplings of more than two spins, from orbitals that are filled differently in different orders, or from longer couplings than could be fitted.", "They are fitted to E = −Σ J e·e over pairs of unit vectors, so a positive J favours parallel spins. There are 7 couplings, out to 8.5 Å, which take in those of longer bonds. Of the couplings, 5 are too small to tell from none, and taken as none. The fit has no separate term for one bond within that reach, at 8.54 Å, so its coupling is either missing or taken in by others. The fit misses the energies by 5.4 meV per spin, where those energies span 25 meV per spin. The spins are U 3.0 μB, by the orders' net moments. Spin–orbit coupling is left out, and the functional describes the f moments of U badly, so what follows may be far from the truth.", "The chief couplings in meV, each with the first atom's number of such neighbours and how their spins lie: U–U +6.95 (2 at 7.39 Å, opposed), +3.45 (2 at 7.96 Å, half opposed).", "All of one atom's couplings add up to: U −13.9 meV. In such a sum each counts as positive where it favours this order. In the model, parallel spins lie 17 meV per spin below this order, with the structure held.", "Cooled in UppASD, the model ends in a spiral or canted state, 17 meV per spin below this order. In that state the U–U pairs at 7.39 Å that are opposed in this order have a mean cosine of +1.00, and the U–U pairs at 7.96 Å that are opposed in this order have a mean cosine of +1.00.", "In a classical Monte Carlo (UppASD) the cooled state orders at 33 K, against 80 K in mean field. That state isn't the collinear order that was calculated. In one direction its order has next to no stiffness, since its layers or chains are hardly coupled or since couplings cancel, and a lone layer or chain of such spins never quite orders. So the Monte Carlo's figure is only an estimate: the temperature at which the order spreads across the finite sample that was simulated, or across one of its layers. Whether and where the real crystal orders would depend on its anisotropy and on quantum fluctuations, which are left out. The Curie–Weiss temperature is +80 K for these classical spins."]}, "run_times": {"this_property": ["r²SCAN+rVV10 single point, 5 runs (24 atoms, 32 k-points, spin-polarised): 53 s to 2.9 min each on 16 vCPUs, summing to 9.2 min.", "r²SCAN+rVV10 single point, 11 runs (spin-polarised): from 44 s to 4.0 min (both of those: 12 atoms, 63 k-points) on 16 vCPUs, summing to 27 min.", "UppASD, classical Heisenberg Monte Carlo temperature scan with the model's ground state (4 spins and 8 couplings per cell, supercells of some thousands of spins): 36 s on 16 vCPUs (Intel Xeon).", "Together these used 9.7 vCPU-hours."]}}